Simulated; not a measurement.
{"formula": "NaPaGeO5", "space_group": "C2/c", "property": "electric field gradients and quadrupole couplings", "method": {"name": "r²SCAN", "program": "dft", "known_error": "In our tests on 74 crystals, 83 quadrupole couplings of various elements lay typically 10% from the measured ones, and within 25% four times in five, though small ones can be far off."}, "notes": ["The gradients are for atoms at rest. Vzz is the tensor's principal value of largest size. A coupling is the size of eQVzz/h, for the isotope's tabulated quadrupole moment Q (Stone, IAEA, INDC(NDS)-0833, 2021). A site's number counts its element's sites in the structure's order. The gradients are calculated with harder PAW data than usual, which can change the gradients at elements other than Pa by about a tenth.", "Spin–orbit coupling is left out, which can move the gradients at and beside Pa. In our tests it moved some heavy elements' by next to nothing, and Bi's in Bi₂Se₃ by over half.", "The remaining notes are on the crystal's structure and ground state.", "Few compounds of Pa have been made, so a missing competing phase is likelier than usual.", "Where empty 5f levels set the gap, that in r²SCAN can be far narrower than a hybrid functional's, and we haven't tested it against measurement.", "With spin–orbit coupling a gap in r²SCAN is usually too narrow, so it needn't be nearer the real one than the gap without."], "caution": "Some of these results are doubtful; see the notes after them.", "values": {"sites": {"Na": {"Vzz_1e21_V_per_m2": 1.43, "asymmetry": 0.89, "isotope": "23Na", "quadrupole_coupling_size_MHz": 3.6, "highest_NQR_line_MHz": 2.02}, "Pa": {"Vzz_1e21_V_per_m2": -15.6, "asymmetry": 0.41, "Vzz_axis": "at 41° to its shortest bond (to O)"}, "Ge": {"Vzz_1e21_V_per_m2": -2.09, "asymmetry": 0.72, "isotope": "73Ge", "quadrupole_coupling_size_MHz": 9.93, "highest_NQR_line_MHz": 1.58}, "O1": {"Vzz_1e21_V_per_m2": -0.95, "asymmetry": 0.32, "isotope": "17O", "quadrupole_coupling_size_MHz": 0.585, "highest_NQR_line_MHz": 0.172}, "O2": {"Vzz_1e21_V_per_m2": 8.38, "asymmetry": 0.09, "isotope": "17O", "quadrupole_coupling_size_MHz": 5.19, "highest_NQR_line_MHz": 1.55}, "O3": {"Vzz_1e21_V_per_m2": 8.15, "asymmetry": 0.12, "isotope": "17O", "quadrupole_coupling_size_MHz": 5.05, "highest_NQR_line_MHz": 1.51}}}, "structure": {"cell": {"a": 7.179, "b": 9.323, "c": 7.928, "beta": 114.03}, "sites": [["Na", "4e", 0, 0.3342, 0.25], ["Pa", "4a", 0, 0, 0], ["Ge", "4e", 0, 0.6778, 0.25], ["O", "4e", 0, 0.0832, 0.25], ["O", "8f", 0.1041, 0.2115, 0.631], ["O", "8f", 0.1806, 0.4382, 0.9057]], "relaxed_in": "r²SCAN", "starting_structure": "a calculated one from the Alexandria database"}, "ground_state": {"method": "r²SCAN", "program": "dft", "energy_above_hull_meV_per_atom": 39, "magnetic_order": "none"}, "notes_on_the_results": {"notes": ["Where the asymmetry is near 1, Vzz's sign and axis say little."]}, "run_times": {"this_property": ["r²SCAN single point with electric field gradients (16 atoms, 160 k-points, 800 eV cutoff): 24 s on 16 vCPUs (AMD EPYC)."]}}